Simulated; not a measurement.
{"formula": "Sr2Ag4In3Ga", "space_group": "P-4m2", "property": "orbital make-up of the electronic states", "method": {"name": "r²SCAN, with Löwdin's projections of the states", "program": "our DFT code", "known_error": "In our tests on 61 crystals, our DFT code and VASP agreed within 0.05 eV on a centre and 1 point on a share nine times in ten, but another choice of orbitals often changes a share by 10 to 60% of itself, and typically moves a centre by 0.1 eV, or by 0.3 for an early metal's d and 0.7 for a metal's p."}, "notes": ["Our DFT code projects the states on free atoms' orbitals, made orthogonal by Löwdin's method, and our own script averages over energy, so counts and shares are approximate.", "A shell's centre is the mean energy of the middle 80% of its filled states, over all its element's atoms, and its marks are the means around their 10% and 90% points. Its count includes its share of the bonds, so a formally empty shell has one too.", "Energies are from the Fermi level, and states are counted down to −12 eV, or −17 for In 5s, In 5p, Ga 4s and Ga 4p. A shell may have gaps between its marks, so its centre is a mean and needn't be a level. Weight in a distant band can pull a mark far out, and the centre too.", "Densities of states are of both spins, and are converged to about 5%, except beside narrow peaks and in dips. Those at the Fermi level are averaged over about 0.1 eV, so beside a steep edge they take in its tail.", "The rest of the states lies in shells that aren't named, such as most elements' outer s, or in no orbital, as between the atoms. Most metals' empty p shells aren't projected on, so their neighbours' counts and shares take in part of that weight.", "The empty d shell of Sr is projected on for the shares, and not for the counts.", "The d shell of Sr is wide enough to take in part of the neighbours' states, so its weight at the Fermi level can be too high.", "These states are calculated without spin–orbit coupling, which would split In 5p."], "structure": {"cell": {"a": 4.583, "c": 11.699}, "sites": [["Sr", "2g", 0, 0.5, 0.2558], ["Ag", "1a", 0, 0, 0], ["Ag", "1b", 0.5, 0.5, 0], ["Ag", "2g", 0, 0.5, 0.6309], ["In", "1c", 0.5, 0.5, 0.5], ["In", "2g", 0, 0.5, 0.8656], ["Ga", "1d", 0, 0, 0.5]], "relaxed_in": "r²SCAN", "starting_structure": "a calculated one from the Alexandria database"}, "values": {"filled_shells": {"Ag 4d": {"electrons_per_atom": 9.8, "centre_eV": -5.11, "lower_mark_eV": -5.8, "upper_mark_eV": -4.4}, "In 5s": {"electrons_per_atom": 1.5, "centre_eV": -5.55, "lower_mark_eV": -7.6, "upper_mark_eV": -1.6}, "In 5p": {"electrons_per_atom": 2.6, "centre_eV": -2.18, "lower_mark_eV": -5.7, "upper_mark_eV": -0.3}, "Ga 4s": {"electrons_per_atom": 1.4, "centre_eV": -5.88, "lower_mark_eV": -8.3, "upper_mark_eV": -1.7}, "Ga 4p": {"electrons_per_atom": 2.5, "centre_eV": -2.4, "lower_mark_eV": -6.2, "upper_mark_eV": -0.3}}, "states_at_the_fermi_level_per_eV_per_atom": 0.5, "mean_states_per_eV_per_atom_in_ranges_from_the_fermi_level": {"−1.5 to 0 eV": 0.44, "−0.3 to 0 eV": 0.49, "0 to 0.3 eV": 0.49, "0 to 1.5 eV": 0.4}, "shares_at_the_fermi_level_percent": {"In 5p": 46, "Sr 4d": 23, "Ga 4p": 11, "Ag 4d": 5, "In 5s": 4, "Ga 4s": 2, "the rest": 10}, "states_at_the_fermi_level_per_eV_per_atom_of_its_element": {"Sr 4d": 0.57, "Ag 4d": 0.066, "In 5s": 0.062, "In 5p": 0.76, "Ga 4s": 0.083, "Ga 4p": 0.55}}, "ground_state": {"method": "r²SCAN", "program": "our DFT code", "energy_above_hull_meV_per_atom": 63, "magnetic_order": "none"}, "notes_on_the_results": {"notes": ["Within 1.5 eV of the Fermi level the density of states, per eV and atom and averaged over about 0.1 eV, is highest (0.53) at −0.50 eV. Within 1.5 eV of the Fermi level it is lowest (0.32) at +1.10 eV."]}, "run_times": {"this_property": ["Our DFT code, r²SCAN single point with density of states, 2 runs (10 atoms, 192 k-points, 1,176-point k-mesh for the density of states): 38 to 43 s each on 16 vCPUs (AMD EPYC).", "Of these, the runs added for the analysis of the shells (methods run: r²SCAN) used 10 vCPU-minutes.", "Of these, the runs added for the analysis of the Fermi level (methods run: r²SCAN) used 11 vCPU-minutes.", "A calculation may also rest on runs that weren't added for it."]}}